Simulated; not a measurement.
{"formula": "Cu2ZnSnS4", "space_group": "I-42m", "property": "point defect", "of": {"defect": "Sb on Sn's site"}, "method": {"name": "r²SCAN supercell at one k-point, searched from several starting structures in PBEsol, corrected for its size, and set against HSE06's band edges", "program": "VASP 6.6.1, with our DFT code for the band edges and the permittivity, and pydefect 0.10.1 for the correction", "known_error": "Twenty donors' levels were 0.15 eV from measured ones on average, but the seven deeper than 0.1 eV were 0.4 off and the worst 1.4; formation energies were 0.5 eV off for Schottky and Frenkel pairs, nearly all in halides, and a like calculation of neutral oxygen vacancies was 0.8 eV off."}, "notes": ["Charges from +1 to −1 were calculated, in a supercell of 48 atoms whose images lie 10.1 Å apart. There, at one mean-value k-point, away from Γ, VASP relaxed eight defect structures with PBEsol, and then, with r²SCAN, the best at each charge that the defect held. A relaxation stops, often at its first step in the second functional, once it is predicted to gain under 4 meV more in the first or 8 meV in the second, and that gain is counted. One that runs out of steps may have up to 50 meV left. The size correction (after Kumagai and Oba) uses a static permittivity of 10.5 to 11.2 by axis, from our DFT code's perturbation theory with r²SCAN. That functional gives this crystal a direct gap of only 0.33 eV, so the permittivity is a rough one, from a coarse k-mesh that avoids the points of high symmetry.", "The remaining notes are on the crystal's structure and ground state.", "r²SCAN puts Cu's and Ag's filled d levels too high, so such a compound's gap is typically 0.6 to 1.1 eV too narrow, and can close."], "caution": "Some of these results are doubtful; see the notes after them.", "structure": {"cell": {"a": 5.404, "c": 10.855}, "sites": [["Cu", "4d", 0, 0.5, 0.25], ["Zn", "2a", 0, 0, 0], ["Sn", "2b", 0, 0, 0.5], ["S", "8i", 0.2424, 0.2424, 0.1328]], "relaxed_in": "r²SCAN", "starting_structure": "a calculated one from the Materials Project"}, "values": {"host_band_gap_eV": 1.16, "stable_charges": [1, 0, -1], "transition_levels": [{"charges": "+1/0", "above_valence_band_eV": 0.61, "below_conduction_band_eV": 0.55}, {"charges": "0/-1", "above_valence_band_eV": 1.13, "below_conduction_band_eV": 0.03}], "formation_energy_with_fermi_level_at_valence_band_top_eV": {"+1": 0.37, "0": 0.98, "-1": 2.11}, "formation_energy_with_fermi_level_in_mid_gap_eV": 0.95, "growth_for_these_energies": {"favours_the_defect": "most", "chemical_potentials_from_elements_at_0_K_eV": {"Sb": 0.0, "Sn": -0.47}, "in_equilibrium_with": ["the phases into which the crystal would decompose, in its place", "elemental Sb", "solid ZnS from the Materials Project", "solid Cu₃SnS₄ from Alexandria", "solid Sb₂S₃ from the Materials Project"]}, "unpaired_electrons": {"+1": 0, "0": 1, "-1": 0}, "capture_of_a_carrier": {"charge_before": 0, "captures": "hole", "zero_phonon_line_eV": 0.61, "relaxation_energy_eV": 0.18, "mean_phonon_energy_meV": 30, "huang_rhys_factor": 5.8, "classical_barrier_to_nonradiative_capture_eV": 0.27, "emission_peak_if_radiative_eV": 0.44, "emission_width_at_300_K_eV": 0.24}}, "ground_state": {"method": "r²SCAN", "program": "our DFT code", "energy_above_hull_meV_per_atom": 5, "magnetic_order": "none"}, "notes_on_the_results": {"notes": ["Aligned by the mean electrostatic potential, HSE06's valence-band top lies 0.68 eV below r²SCAN's, and its conduction-band bottom 0.12 eV above r²SCAN's, whose gap is 0.35 eV with the supercell's settings. These values leave out spin–orbit coupling, which hardly changes the ground state's gap. Unless it is said below, a deep level stays put while those edges move, so its depth changes by that edge's shift.", "At a charge of +1, it has 4 S at 2.45 Å, where Sn had 4 S at 2.44 Å. At a charge of 0, with one unpaired electron and 69% of the atoms' spin on four S and one Sb, it has 4 S at 2.53 Å, where Sn had 4 S at 2.44 Å. At a charge of −1, it has 4 S at 2.62 to 2.65 Å, where Sn had 4 S at 2.44 Å.", "These energies put the crystal 5 meV per atom above its competing phases of other formulas, which is within the functional's error, so it is taken as level with them, which narrows the chemical potentials' range or fixes them.", "At a charge of 0 the defect can capture a hole from the valence-band top, which frees 0.61 eV. The atoms then move, by 1.4 amu^½ Å in mass-weighted distance, and give 0.18 eV to phonons, so the emission peaks at 0.44 eV. Of that relaxation, 0.04 eV is the correction for the cell's size, mostly for the ions' polarisation beyond it. The motion and its forces are only those within the cell. By the forces that set off that motion, the phonons' mean energy is 30 meV, and so the Huang–Rhys factor is 5.8. That makes the band 0.17 eV wide at half its height in the cold, and 0.24 eV at 300 K. The two states' parabolas cross 0.27 eV up, which is the classical barrier to capture without light. Any error in HSE06's gap passes into these energies. Stiff modes rule the phonons' mean energy, so the Huang–Rhys factor is a lower bound. In our tests in GaN, this method's emission peaks were 0.15 to 0.9 eV too low.", "Not every starting structure settled in the search for a distortion that traps an electron at a charge of +1, so a lower state at a charge of 0 may have been missed.", "These further numbers aren't settled. At a charge of 0 the search for a trapped electron found one that is bound by 0.57 eV, but its level reached the gap's other edge, where this method can't follow it. The distortion that traps the electron costs 0.17 eV, so that its light would peak at 0.42 eV.", "The level (+1/0) lies inside r²SCAN's own valence band, and would leave the gap if it moved with that edge to HSE06's. The level (0/−1) lies inside r²SCAN's own conduction band, and would leave the gap if it moved with that edge to HSE06's. The level (0/−1) lies so near the conduction-band bottom that the charge −1 may not be stable. Only the nearest neighbours are listed, so longer bonds may be left out.", "Another form of this crystal is 3 meV per atom lower, so this one may be unstable to a distortion that this supercell can't hold."]}, "run_times": {"this_property": ["Our DFT code, HSE06 single point with band energies (8 atoms, 5×5×5 k-mesh, bands at 1 k-point): 46 s on 16 vCPUs (AMD EPYC).", "Our DFT code, r²SCAN single point with band energies (8 atoms, 147 k-points, bands at 4 k-points): 7 s on 4 vCPUs (AMD EPYC).", "Our DFT code, r²SCAN DFPT permittivity and Born charges with their ground state (8 atoms, 75 k-points): 5.6 min on 4 vCPUs (AMD EPYC).", "Our DFT code, r²SCAN DFPT Γ-point phonons with their ground state (8 atoms, 75 k-points): 5.6 min on 16 vCPUs (AMD EPYC).", "pydefect, finite-size charge corrections, 12 runs: 2 to 3 s each on 4 vCPUs (AMD EPYC), summing to 26 s.", "Its runs, timed or not, include those on the perfect crystal, and any on an element, but not those behind its hull of competing phases."]}}